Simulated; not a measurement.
{"formula": "ZrNi4Zn", "space_group": "F-43m", "property": "electric field gradients and quadrupole couplings", "method": {"name": "r²SCAN", "program": "our DFT code", "known_error": "In our tests on 74 crystals, 83 quadrupole couplings of various elements lay typically 10% from the measured ones, and within 25% four times in five, though small ones can be far off."}, "notes": ["The gradients are for atoms at rest. Vzz is the tensor's principal value of largest size. A coupling is the size of eQVzz/h, for the isotope's tabulated quadrupole moment Q (Stone, IAEA, INDC(NDS)-0833, 2021).", "The gradient at Ni is less sure than the known error says. In our repeats of gradients over 0.3 × 10²¹ V/m² that passed our other checks, our DFT code's and VASP's sizes differed by over a quarter at 17 of 48 sites of Ni and 12 of 44 of Ir, against 4% of all others."], "values": {"sites": {"Zr": {"Vzz_1e21_V_per_m2": 0.0}, "Ni": {"Vzz_1e21_V_per_m2": -4.13, "asymmetry": 0.0, "Vzz_axis": "along ⟨111⟩", "isotope": "61Ni", "quadrupole_coupling_size_MHz": 16.2, "highest_NQR_line_MHz": 8.08}, "Zn": {"Vzz_1e21_V_per_m2": 0.0}}}, "structure": {"cell": {"a": 6.711}, "sites": [["Zr", "4a", 0, 0, 0], ["Ni", "16e", 0.6241, 0.6241, 0.6241], ["Zn", "4c", 0.25, 0.25, 0.25]], "relaxed_in": "r²SCAN", "starting_structure": "a calculated one from the Materials Project"}, "ground_state": {"method": "r²SCAN", "program": "our DFT code", "energy_above_hull_meV_per_atom": 0, "magnetic_order": "none"}, "notes_on_the_results": {"notes": ["By Löwdin's projections, Ni's d orbitals hold 8.89 electrons, and dxy + dx²−y² − (dxz + dyz)/2 − dz² is +0.06, with z along the axis of Vzz. These counts move charge from anions to cations, so they compare only between sites with like neighbours, and to about 0.03 electron. A positive imbalance makes Vzz more positive, but uneven p orbitals, which aren't counted, often outweigh it."]}, "run_times": {"this_property": ["Our DFT code, r²SCAN single point with electric field gradients, 2 runs (6 atoms): 9 s (14×14×14 k-mesh) and 12 s (17×17×17 k-mesh) on 4 vCPUs (AMD EPYC).", "Our DFT code, r²SCAN single point (6 atoms, 11×11×11 k-mesh): 20 s on 4 vCPUs (AMD EPYC).", "Together these used 2.7 vCPU-minutes."]}}